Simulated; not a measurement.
{"formula": "MnTa2(P2O7)3", "space_group": "P2_1/c", "property": "band gap", "method": {"name": "HSE06, without phonons or spin–orbit coupling, but for the values that name the coupling", "program": "dft", "known_error": "In our tests on 44 magnetic insulators of 3d metals, HSE06 missed the measured gap, mostly an edge of absorption, by 0.7 eV on average, and was usually too wide."}, "notes": ["The least direct gap is taken within one spin.", "Excitations within a partly filled d shell can absorb light far below this gap.", "That is with the moments along c, and is only an estimate, since a magnet's band edges may be other states in the two methods.", "Coordinates of k are in the reciprocal axes of the conventional cell.", "The remaining notes are on the crystal's structure and ground state.", "r²SCAN+U can choose the wrong magnetic order, or give one to a crystal that really has none."], "caution": "The crystal's structure or ground state is in some doubt; see the notes after the results.", "values": {"band_gap_eV": 2.91, "gap_type": "between opposite spins", "valence_top_at": "zone-boundary point k = (0.5, 0.5, 0)", "conduction_bottom_at": "Γ", "least_direct_gap_eV": 2.96, "least_direct_gap_at": "Γ", "band_gap_with_spin_orbit_eV": 2.81, "sizes_of_the_largest_moments_within_atomic_spheres_μB": {"Mn": 4.26}}, "structure": {"cell": {"a": 6.611, "b": 7.967, "c": 16.792, "beta": 112.7}, "sites": [["Mn", "2a", 0, 0, 0], ["Ta", "4e", 0.2961, 0.0217, 0.3335], ["P", "4e", 0.1835, 0.6023, 0.3372], ["P", "4e", 0.2081, 0.111, 0.5175], ["P", "4e", 0.4546, 0.6103, 0.6696], ["O", "2c", 0, 0, 0.5], ["O", "4e", 0.0025, 0.5732, 0.2465], ["O", "4e", 0.1515, 0.5036, 0.4054], ["O", "4e", 0.1814, 0.2224, 0.0499], ["O", "4e", 0.2078, 0.7067, 0.8533], ["O", "4e", 0.2321, 0.1096, 0.4296], ["O", "4e", 0.2778, 0.636, 0.5844], ["O", "4e", 0.3736, 0.5799, 0.7428], ["O", "4e", 0.3805, 0.2428, 0.304], ["O", "4e", 0.4016, 0.0128, 0.5827], ["O", "4e", 0.4037, 0.5543, 0.3251]], "relaxed_in": "r²SCAN+U (U = 1.7 eV on Mn)", "starting_structure": "a calculated one from the Materials Project"}, "ground_state": {"method": "r²SCAN+U", "program": "dft", "energy_above_hull_meV_per_atom": 0, "band_gap_eV": 1.92, "band_gap_with_spin_orbit_eV": 1.82, "magnetic_order": "ferromagnetic", "kind_of_order_is_decided_in_this_method": false}, "notes_on_the_results": {"notes": ["The valence top is in the majority spin, and the conduction bottom in the other.", "The gap with spin–orbit coupling is HSE06's, less the 0.10 eV that the coupling takes from the gap in r²SCAN+U on this structure.", "The remaining notes are on the crystal's structure and ground state.", "The magnetic order is undecided, since the lowest states are too close to rank with confidence.", "The ground state's band edges weren't searched for again with spin–orbit coupling, so its gap with that may be too wide."]}, "run_times": {"this_property": ["HSE06 single point with band energies (60 atoms, 8 k-points, bands at 4 k-points, spin-polarised): 70 s on 32 vCPUs (AMD EPYC)."]}}